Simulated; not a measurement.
{"material": "amorphous Ta₀.₆Al₀.₄O₁.₈N₀.₂ on 4H-SiC", "family": "amorphous insulators on GaN and silicon carbide", "design": {"channel": "4H-SiC", "host": "Ta", "guest": "Al", "share": 0.4, "nitrogen": 0.1}, "what": "one periodic stack of amorphous Ta₀.₆Al₀.₄O₁.₈N₀.₂ and 4H-SiC(0001), with two interfaces", "formula": "Al13Ta20C120H24N7O71Si120", "method": "Quenched from the melt with the learned potential PET-MAD, and partly relaxed in r²SCAN with the channel's inner planes held. The barriers use this stack's line-up, HSE06 edges for the channel, and dielectric-dependent PBE0 edges for the vibrating glass. The channel is two mirrored halves, whose backs are capped with hydrogen and face each other across a gap.", "check_against_measurements": {"summary": "Barriers for holes were compared with 18 photoemission values from three groups, mostly of simple oxides on GaN. A change of insulator within one group's values was 0.63 eV off, against 1.03 eV for predicting no change, but among the metal oxides alone it was hardly better than predicting no change. Barriers for electrons failed the same check (1.6 eV off, no better than no change), and oxynitrides, the interface's own dipole and the other properties are unchecked.", "properties": {"barrier for holes": {"bar": "missed, with an error in a change of 0.63 eV, where 0.5 was allowed and predicting no change gives 1.03", "least_change_taken_as_resolved": "0.65 eV"}}, "failed": {"barrier for electrons": "an error in a change of 1.63 eV, against a bar of 0.50 and 1.60 for predicting no change"}}, "known_limit": "Against 12 measured cases on GaN and SiC, ten of this method's conduction edges were within about 0.8 eV, as often high as low. MgO's was about 3 eV too low, and that of an oxide of Al and Ti 1.5 eV too high. So a change in the barrier for electrons between insulators was no better than predicting none.", "caveats": ["By our own rule, a cell is partly crystallised if its cations' strongest Bragg peak is over half a perfect crystal's. Glassy ones have 0.15 to 0.4 of it, and some lie between.", "The hybrid's gaps of these glasses can miss those of real films by about 2 eV either way. Silica's is 9.9 eV against a measured 8.9 (Afanas'ev and Stesmans, 2000), and MgO's barriers on GaN are 2.3 eV for holes and 0.1 for electrons, against a measured 1.2 and 2.8 (Supardan and colleagues, 2019)."], "quench_ps": 13.8, "partly_crystallised": false, "strongest_bragg_peak_of_the_cations": 0.248, "barriers_ev": {"electrons": 0.732, "holes": 1.588}, "r2scan_gap_at_one_k_point_ev": 2.285, "largest_force_left_ev_angstrom": 0.409, "structure_from_learned_potential": {"lattice_angstrom": [[9.228, 5.328, 0.0], [-9.228, 5.328, 0.0], [0.0, 0.0, 45.111]], "sites_fractional": [["Si", 0.9998, 0.5032, 0.6092], ["Si", 0.1621, 0.8391, 0.608], ["Si", 0.9934, 0.9994, 0.6082], ["Si", 0.1679, 0.3422, 0.6091], ["Si", 0.3354, 0.6705, 0.6045], ["Si", 0.331, 0.1744, 0.6087], ["Si", 0.5028, 0.5053, 0.6057], ["Si", 0.6646, 0.8374, 0.6064], ["Si", 0.4967, 0.0023, 0.6074], ["Si", 0.6711, 0.3403, 0.6083], ["Si", 0.8348, 0.6714, 0.6059], ["Si", 0.8302, 0.1653, 0.607], ["C", 0.1656, 0.6703, 0.5946], ["C", 0.3305, 0.006, 0.5948], ["C", 0.1625, 0.1708, 0.5954], ["C", 0.3336, 0.5019, 0.5927], ["C", 0.4995, 0.837, 0.592], ["C", 0.501, 0.3363, 0.594], ["C", 0.6672, 0.6712, 0.5931], ["C", 0.8314, 0.0009, 0.5927], ["C", 0.6653, 0.1699, 0.5941], ["C", 0.8366, 0.5044, 0.5934], ["C", 0.9992, 0.8385, 0.5924], ["C", 0.9996, 0.3368, 0.595], ["Si", 0.1656, 0.6672, 0.552], ["Si", 0.3326, 0.0014, 0.5522], ["Si", 0.1655, 0.1673, 0.5525], ["Si", 0.3331, 0.4996, 0.5512], ["Si", 0.5002, 0.8342, 0.551], ["Si", 0.5002, 0.3332, 0.5519], ["Si", 0.6668, 0.6676, 0.5513], ["Si", 0.8331, 0.9999, 0.5514], ["Si", 0.6663, 0.1672, 0.5521], ["Si", 0.8344, 0.5004, 0.5517], ["Si", 0.0001, 0.8346, 0.5514], ["Si", 0.0, 0.334, 0.5523], ["C", 0.1667, 0.5, 0.5378], ["C", 0.3333, 0.8333, 0.5378], ["C", 0.1667, 1.0, 0.5378], ["C", 0.3333, 0.3333, 0.5378], ["C", 0.5, 0.6667, 0.5378], ["C", 0.5, 0.1667, 0.5378], ["C", 0.6667, 0.5, 0.5378], ["C", 0.8333, 0.8333, 0.5378], ["C", 0.6667, 1.0, 0.5378], ["C", 0.8333, 0.3333, 0.5378], ["C", 0.0, 0.6667, 0.5378], ["C", 0.0, 0.1667, 0.5378], ["Si", 0.1667, 0.5, 0.4959], ["Si", 0.3333, 0.8333, 0.4959], ["Si", 0.1667, 1.0, 0.4959], ["Si", 0.3333, 0.3333, 0.4959], ["Si", 0.5, 0.6667, 0.4959], ["Si", 0.5, 0.1667, 0.4959], ["Si", 0.6667, 0.5, 0.4959], ["Si", 0.8333, 0.8333, 0.4959], ["Si", 0.6667, 1.0, 0.4959], ["Si", 0.8333, 0.3333, 0.4959], ["Si", 0.0, 0.6667, 0.4959], ["Si", 0.0, 0.1667, 0.4959], ["C", 0.1667, 0.6667, 0.4819], ["C", 0.3333, 0.0, 0.4819], ["C", 0.1667, 0.1667, 0.4819], ["C", 0.3333, 0.5, 0.4819], ["C", 0.5, 0.8333, 0.4819], ["C", 0.5, 0.3333, 0.4819], ["C", 0.6667, 0.6667, 0.4819], ["C", 0.8333, 0.0, 0.4819], ["C", 0.6667, 0.1667, 0.4819], ["C", 0.8333, 0.5, 0.4819], ["C", 0.0, 0.8333, 0.4819], ["C", 0.0, 0.3333, 0.4819], ["Si", 0.1667, 0.6667, 0.44], ["Si", 0.3333, 0.0, 0.44], ["Si", 0.1667, 0.1667, 0.44], ["Si", 0.3333, 0.5, 0.44], ["Si", 0.5, 0.8333, 0.44], ["Si", 0.5, 0.3333, 0.44], ["Si", 0.6667, 0.6667, 0.44], ["Si", 0.8333, 0.0, 0.44], ["Si", 0.6667, 0.1667, 0.44], ["Si", 0.8333, 0.5, 0.44], ["Si", 0.0, 0.8333, 0.44], ["Si", 0.0, 0.3333, 0.44], ["C", 1.0, 0.5, 0.4262], ["C", 0.1667, 0.8333, 0.4262], ["C", 0.0, 0.0, 0.4262], ["C", 0.1667, 0.3333, 0.4262], ["C", 0.3333, 0.6667, 0.4262], ["C", 0.3333, 0.1667, 0.4262], ["C", 0.5, 0.5, 0.4262], ["C", 0.6667, 0.8333, 0.4262], ["C", 0.5, 1.0, 0.4262], ["C", 0.6667, 0.3333, 0.4262], ["C", 0.8333, 0.6667, 0.4262], ["C", 0.8333, 0.1667, 0.4262], ["Si", 1.0, 0.5, 0.3842], ["Si", 0.1667, 0.8333, 0.3842], ["Si", 0.0, 0.0, 0.3842], ["Si", 0.1667, 0.3333, 0.3842], ["Si", 0.3333, 0.6667, 0.3842], ["Si", 0.3333, 0.1667, 0.3842], ["Si", 0.5, 0.5, 0.3842], ["Si", 0.6667, 0.8333, 0.3842], ["Si", 0.5, 1.0, 0.3842], ["Si", 0.6667, 0.3333, 0.3842], ["Si", 0.8333, 0.6667, 0.3842], ["Si", 0.8333, 0.1667, 0.3842], ["C", 0.1667, 0.6667, 0.3702], ["C", 0.3333, 0.0, 0.3702], ["C", 0.1667, 0.1667, 0.3702], ["C", 0.3333, 0.5, 0.3702], ["C", 0.5, 0.8333, 0.3702], ["C", 0.5, 0.3333, 0.3702], ["C", 0.6667, 0.6667, 0.3702], ["C", 0.8333, 0.0, 0.3702], ["C", 0.6667, 0.1667, 0.3702], ["C", 0.8333, 0.5, 0.3702], ["C", 0.0, 0.8333, 0.3702], ["C", 0.0, 0.3333, 0.3702], ["H", 0.1667, 0.6667, 0.3465], ["H", 0.3333, 0.0, 0.3465], ["H", 0.1667, 0.1667, 0.3465], ["H", 0.3333, 0.5, 0.3465], ["H", 0.5, 0.8333, 0.3465], ["H", 0.5, 0.3333, 0.3465], ["H", 0.6667, 0.6667, 0.3465], ["H", 0.8333, 0.0, 0.3465], ["H", 0.6667, 0.1667, 0.3465], ["H", 0.8333, 0.5, 0.3465], ["H", 0.0, 0.8333, 0.3465], ["H", 0.0, 0.3333, 0.3465], ["Si", 0.0002, 0.5001, 0.9991], ["Si", 0.1677, 0.8338, 0.9997], ["Si", 0.0041, 0.0019, 0.001], ["Si", 0.1617, 0.3298, 0.0], ["Si", 0.3327, 0.6613, 0.9977], ["Si", 0.3299, 0.1616, 0.9984], ["Si", 0.5026, 0.4994, 0.0014], ["Si", 0.662, 0.8304, 0.9997], ["Si", 0.5008, 0.0046, 0.9992], ["Si", 0.6672, 0.3357, 0.0007], ["Si", 0.8337, 0.6758, 0.999], ["Si", 0.8296, 0.17, 0.9995], ["C", 0.1688, 0.6668, 0.0128], ["C", 0.3333, 0.9996, 0.0138], ["C", 0.1679, 0.1675, 0.0141], ["C", 0.3323, 0.4969, 0.0134], ["C", 0.4968, 0.8327, 0.0123], ["C", 0.4973, 0.3301, 0.0135], ["C", 0.6651, 0.6678, 0.0149], ["C", 0.8319, 0.9999, 0.0123], ["C", 0.6658, 0.1687, 0.0146], ["C", 0.8341, 0.5052, 0.0126], ["C", 0.0024, 0.8352, 0.0144], ["C", 0.9975, 0.3326, 0.0143], ["Si", 0.1675, 0.6668, 0.0551], ["Si", 0.3334, 0.0, 0.0555], ["Si", 0.1672, 0.1669, 0.0558], ["Si", 0.3329, 0.4996, 0.0555], ["Si", 0.4989, 0.8329, 0.0551], ["Si", 0.499, 0.3321, 0.0557], ["Si", 0.6666, 0.6671, 0.0561], ["Si", 0.8329, 1.0, 0.0553], ["Si", 0.6667, 0.1672, 0.056], ["Si", 0.8338, 0.5013, 0.0551], ["Si", 0.0005, 0.8334, 0.0559], ["Si", 0.9993, 0.3331, 0.0557], ["C", 0.1667, 0.5, 0.0696], ["C", 0.3333, 0.8333, 0.0696], ["C", 0.1667, 1.0, 0.0696], ["C", 0.3333, 0.3333, 0.0696], ["C", 0.5, 0.6667, 0.0696], ["C", 0.5, 0.1667, 0.0696], ["C", 0.6667, 0.5, 0.0696], ["C", 0.8333, 0.8333, 0.0696], ["C", 0.6667, 1.0, 0.0696], ["C", 0.8333, 0.3333, 0.0696], ["C", 0.0, 0.6667, 0.0696], ["C", 0.0, 0.1667, 0.0696], ["Si", 0.1667, 0.5, 0.1116], ["Si", 0.3333, 0.8333, 0.1116], ["Si", 0.1667, 1.0, 0.1116], ["Si", 0.3333, 0.3333, 0.1116], ["Si", 0.5, 0.6667, 0.1116], ["Si", 0.5, 0.1667, 0.1116], ["Si", 0.6667, 0.5, 0.1116], ["Si", 0.8333, 0.8333, 0.1116], ["Si", 0.6667, 1.0, 0.1116], ["Si", 0.8333, 0.3333, 0.1116], ["Si", 0.0, 0.6667, 0.1116], ["Si", 0.0, 0.1667, 0.1116], ["C", 0.1667, 0.6667, 0.1256], ["C", 0.3333, 0.0, 0.1256], ["C", 0.1667, 0.1667, 0.1256], ["C", 0.3333, 0.5, 0.1256], ["C", 0.5, 0.8333, 0.1256], ["C", 0.5, 0.3333, 0.1256], ["C", 0.6667, 0.6667, 0.1256], ["C", 0.8333, 0.0, 0.1256], ["C", 0.6667, 0.1667, 0.1256], ["C", 0.8333, 0.5, 0.1256], ["C", 0.0, 0.8333, 0.1256], ["C", 0.0, 0.3333, 0.1256], ["Si", 0.1667, 0.6667, 0.1675], ["Si", 0.3333, 0.0, 0.1675], ["Si", 0.1667, 0.1667, 0.1675], ["Si", 0.3333, 0.5, 0.1675], ["Si", 0.5, 0.8333, 0.1675], ["Si", 0.5, 0.3333, 0.1675], ["Si", 0.6667, 0.6667, 0.1675], ["Si", 0.8333, 0.0, 0.1675], ["Si", 0.6667, 0.1667, 0.1675], ["Si", 0.8333, 0.5, 0.1675], ["Si", 0.0, 0.8333, 0.1675], ["Si", 0.0, 0.3333, 0.1675], ["C", 1.0, 0.5, 0.1813], ["C", 0.1667, 0.8333, 0.1813], ["C", 0.0, 0.0, 0.1813], ["C", 0.1667, 0.3333, 0.1813], ["C", 0.3333, 0.6667, 0.1813], ["C", 0.3333, 0.1667, 0.1813], ["C", 0.5, 0.5, 0.1813], ["C", 0.6667, 0.8333, 0.1813], ["C", 0.5, 1.0, 0.1813], ["C", 0.6667, 0.3333, 0.1813], ["C", 0.8333, 0.6667, 0.1813], ["C", 0.8333, 0.1667, 0.1813], ["Si", 1.0, 0.5, 0.2233], ["Si", 0.1667, 0.8333, 0.2233], ["Si", 0.0, 0.0, 0.2233], ["Si", 0.1667, 0.3333, 0.2233], ["Si", 0.3333, 0.6667, 0.2233], ["Si", 0.3333, 0.1667, 0.2233], ["Si", 0.5, 0.5, 0.2233], ["Si", 0.6667, 0.8333, 0.2233], ["Si", 0.5, 1.0, 0.2233], ["Si", 0.6667, 0.3333, 0.2233], ["Si", 0.8333, 0.6667, 0.2233], ["Si", 0.8333, 0.1667, 0.2233], ["C", 0.1667, 0.6667, 0.2372], ["C", 0.3333, 0.0, 0.2372], ["C", 0.1667, 0.1667, 0.2372], ["C", 0.3333, 0.5, 0.2372], ["C", 0.5, 0.8333, 0.2372], ["C", 0.5, 0.3333, 0.2372], ["C", 0.6667, 0.6667, 0.2372], ["C", 0.8333, 0.0, 0.2372], ["C", 0.6667, 0.1667, 0.2372], ["C", 0.8333, 0.5, 0.2372], ["C", 0.0, 0.8333, 0.2372], ["C", 0.0, 0.3333, 0.2372], ["H", 0.1667, 0.6667, 0.261], ["H", 0.3333, 0.0, 0.261], ["H", 0.1667, 0.1667, 0.261], ["H", 0.3333, 0.5, 0.261], ["H", 0.5, 0.8333, 0.261], ["H", 0.5, 0.3333, 0.261], ["H", 0.6667, 0.6667, 0.261], ["H", 0.8333, 0.0, 0.261], ["H", 0.6667, 0.1667, 0.261], ["H", 0.8333, 0.5, 0.261], ["H", 0.0, 0.8333, 0.261], ["H", 0.0, 0.3333, 0.261], ["O", 0.9319, 0.276, 0.8568], ["O", 0.739, 0.5366, 0.9111], ["O", 0.9018, 0.7352, 0.7469], ["Al", 0.249, 0.4806, 0.8309], ["Ta", 0.7477, 0.3535, 0.7775], ["Ta", 0.8109, 0.0146, 0.6746], ["O", 0.7991, 0.5099, 0.8054], ["O", 0.3329, 0.7563, 0.6889], ["Al", 0.8231, 0.7124, 0.8961], ["Al", 0.5888, 0.2691, 0.7141], ["Ta", 0.3817, 0.3721, 0.6698], ["O", 0.3754, 0.4202, 0.7594], ["O", 0.0122, 0.4985, 0.9637], ["O", 0.8843, 0.0388, 0.9237], ["O", 0.4678, 0.0815, 0.7089], ["O", 0.1751, 0.5335, 0.8592], ["O", 0.9779, 0.8478, 0.9167], ["O", 0.348, 0.6736, 0.6413], ["O", 0.1016, 0.1523, 0.8562], ["Ta", 0.0413, 0.6864, 0.7321], ["Ta", 0.9101, 0.664, 0.8334], ["O", 0.6717, 0.1959, 0.8045], ["N", 0.6179, 0.9292, 0.695], ["Al", 0.9257, 0.1167, 0.8445], ["Al", 0.1461, 0.5031, 0.9409], ["Al", 0.4926, 0.8396, 0.6606], ["O", 0.8271, 0.144, 0.6426], ["O", 0.6554, 0.8171, 0.9626], ["O", 0.1841, 0.0836, 0.7745], ["O", 0.8119, 0.1767, 0.9635], ["N", 0.3364, 0.6304, 0.9593], ["O", 0.0887, 0.3543, 0.9128], ["Ta", 0.284, 0.9446, 0.8563], ["Ta", 0.4952, 0.6473, 0.9357], ["Al", 0.8477, 0.8676, 0.944], ["O", 0.7672, 0.3325, 0.6999], ["N", 0.8714, 0.8859, 0.6956], ["O", 0.3485, 0.424, 0.8536], ["Ta", 0.9813, 0.8093, 0.6715], ["O", 0.1435, 0.3222, 0.9638], ["Al", 0.743, 0.9527, 0.8974], ["O", 0.0137, 0.0063, 0.9642], ["O", 0.1332, 0.6047, 0.9095], ["O", 0.137, 0.8403, 0.6437], ["O", 0.6058, 0.3307, 0.7515], ["O", 0.1827, 0.1602, 0.9149], ["N", 0.0812, 0.2921, 0.7445], ["O", 0.5351, 0.2266, 0.9152], ["O", 0.0927, 0.8152, 0.856], ["O", 0.4429, 0.4494, 0.9139], ["O", 0.6233, 0.0096, 0.9093], ["Ta", 0.7768, 0.8, 0.7328], ["O", 0.0783, 0.5332, 0.7059], ["O", 0.8188, 0.3145, 0.9108], ["O", 0.7538, 0.9238, 0.7576], ["O", 0.3589, 0.1563, 0.8589], ["O", 0.192, 0.379, 0.6459], ["O", 0.3004, 0.6255, 0.8053], ["O", 0.1702, 0.8488, 0.9633], ["Ta", 0.175, 0.9796, 0.9337], ["O", 0.3146, 0.1423, 0.9622], ["O", 0.8315, 0.7107, 0.9643], ["N", 0.7868, 0.2077, 0.7554], ["O", 0.3259, 0.2053, 0.6448], ["Ta", 0.7124, 0.049, 0.7864], ["Al", 0.2785, 0.6743, 0.8841], ["O", 0.6521, 0.8448, 0.6429], ["O", 0.3954, 0.7091, 0.747], ["O", 0.9285, 0.4881, 0.7522], ["Ta", 0.2102, 0.5523, 0.6751], ["Ta", 0.2719, 0.2545, 0.8754], ["O", 0.4969, 0.3478, 0.6958], ["O", 0.4283, 0.684, 0.9015], ["O", 0.9987, 0.8056, 0.8036], ["O", 0.8413, 0.6777, 0.6416], ["Ta", 0.5801, 0.4039, 0.9313], ["O", 0.8774, 0.0923, 0.8068], ["O", 0.1589, 0.3306, 0.8078], ["O", 0.5041, 0.5084, 0.6426], ["O", 0.3691, 0.8374, 0.8641], ["O", 0.8906, 0.6179, 0.6906], ["O", 0.2997, 0.9227, 0.8113], ["O", 0.5143, 0.9738, 0.7585], ["O", 0.9093, 0.1788, 0.6971], ["Ta", 0.1971, 0.269, 0.7724], ["O", 0.5251, 0.5057, 0.9647], ["O", 0.6921, 0.3616, 0.6437], ["O", 0.5498, 0.885, 0.8055], ["O", 0.7068, 0.7736, 0.9125], ["Al", 0.4129, 0.559, 0.7343], ["O", 0.7936, 0.9691, 0.862], ["Ta", 0.9352, 0.3195, 0.7284], ["Ta", 0.6637, 0.1598, 0.9343], ["Al", 0.162, 0.9157, 0.7854], ["O", 0.1167, 0.84, 0.7027], ["O", 0.9686, 0.9785, 0.6448], ["Al", 0.8318, 0.4548, 0.6696], ["O", 0.5987, 0.6422, 0.7254], ["O", 0.0044, 0.5013, 0.647], ["O", 0.7967, 0.7036, 0.8575], ["O", 0.4852, 0.9803, 0.6427], ["O", 0.6623, 0.338, 0.964], ["O", 0.2698, 0.9617, 0.902], ["O", 0.5177, 0.0308, 0.9635], ["Al", 0.05, 0.1951, 0.9337], ["Ta", 0.4608, 0.9114, 0.7191], ["N", 0.3179, 0.4842, 0.6964], ["Ta", 0.977, 0.4183, 0.8841], ["Ta", 0.3679, 0.7955, 0.785], ["N", 0.1985, 0.796, 0.7587], ["O", 0.9227, 0.5337, 0.8611]]}, "structure_after_r2scan": {"lattice_angstrom": [[9.228, 5.328, 0.0], [-9.228, 5.328, 0.0], [0.0, 0.0, 45.111]], "sites_fractional": [["Si", 0.9997, 0.4994, 0.6092], ["Si", 0.1629, 0.836, 0.608], ["Si", 0.9939, 0.9964, 0.6082], ["Si", 0.1686, 0.3393, 0.6089], ["Si", 0.336, 0.6678, 0.6049], ["Si", 0.3311, 0.1705, 0.6085], ["Si", 0.5033, 0.5021, 0.6059], ["Si", 0.6651, 0.8347, 0.6063], ["Si", 0.4973, 0.9993, 0.608], ["Si", 0.6713, 0.3369, 0.6085], ["Si", 0.8348, 0.6684, 0.6061], ["Si", 0.8312, 0.1624, 0.6074], ["C", 0.1662, 0.6676, 0.5949], ["C", 0.3314, 0.003, 0.5949], ["C", 0.1629, 0.1681, 0.5954], ["C", 0.3346, 0.5, 0.5929], ["C", 0.4997, 0.8346, 0.5922], ["C", 0.5013, 0.3335, 0.5941], ["C", 0.6674, 0.6685, 0.5933], ["C", 0.832, 0.9986, 0.5927], ["C", 0.6658, 0.167, 0.5944], ["C", 0.8364, 0.5018, 0.5935], ["C", 0.9995, 0.8354, 0.5926], ["C", 0.9999, 0.3338, 0.595], ["Si", 0.1658, 0.6667, 0.5521], ["Si", 0.3329, 0.0009, 0.5523], ["Si", 0.1654, 0.1667, 0.5525], ["Si", 0.3333, 0.4994, 0.5513], ["Si", 0.5002, 0.8338, 0.5511], ["Si", 0.5003, 0.3328, 0.552], ["Si", 0.6668, 0.6671, 0.5514], ["Si", 0.8331, 0.9994, 0.5514], ["Si", 0.6663, 0.1666, 0.5522], ["Si", 0.8344, 0.5001, 0.5518], ["Si", 0.0, 0.834, 0.5514], ["Si", 0.0, 0.3334, 0.5523], ["C", 0.1667, 0.5, 0.5378], ["C", 0.3333, 0.8333, 0.5378], ["C", 0.1667, 1.0, 0.5378], ["C", 0.3333, 0.3333, 0.5378], ["C", 0.5, 0.6667, 0.5378], ["C", 0.5, 0.1667, 0.5378], ["C", 0.6667, 0.5, 0.5378], ["C", 0.8333, 0.8333, 0.5378], ["C", 0.6667, 1.0, 0.5378], ["C", 0.8333, 0.3333, 0.5378], ["C", 0.0, 0.6667, 0.5378], ["C", 0.0, 0.1667, 0.5378], ["Si", 0.1667, 0.5, 0.4959], ["Si", 0.3333, 0.8333, 0.4959], ["Si", 0.1667, 1.0, 0.4959], ["Si", 0.3333, 0.3333, 0.4959], ["Si", 0.5, 0.6667, 0.4959], ["Si", 0.5, 0.1667, 0.4959], ["Si", 0.6667, 0.5, 0.4959], ["Si", 0.8333, 0.8333, 0.4959], ["Si", 0.6667, 1.0, 0.4959], ["Si", 0.8333, 0.3333, 0.4959], ["Si", 0.0, 0.6667, 0.4959], ["Si", 0.0, 0.1667, 0.4959], ["C", 0.1667, 0.6667, 0.4819], ["C", 0.3333, 0.0, 0.4819], ["C", 0.1667, 0.1667, 0.4819], ["C", 0.3333, 0.5, 0.4819], ["C", 0.5, 0.8333, 0.4819], ["C", 0.5, 0.3333, 0.4819], ["C", 0.6667, 0.6667, 0.4819], ["C", 0.8333, 0.0, 0.4819], ["C", 0.6667, 0.1667, 0.4819], ["C", 0.8333, 0.5, 0.4819], ["C", 0.0, 0.8333, 0.4819], ["C", 0.0, 0.3333, 0.4819], ["Si", 0.1667, 0.6667, 0.44], ["Si", 0.3333, 0.0, 0.44], ["Si", 0.1667, 0.1667, 0.44], ["Si", 0.3333, 0.5, 0.44], ["Si", 0.5, 0.8333, 0.44], ["Si", 0.5, 0.3333, 0.44], ["Si", 0.6667, 0.6667, 0.44], ["Si", 0.8333, 0.0, 0.44], ["Si", 0.6667, 0.1667, 0.44], ["Si", 0.8333, 0.5, 0.44], ["Si", 0.0, 0.8333, 0.44], ["Si", 0.0, 0.3333, 0.44], ["C", 1.0, 0.5, 0.4262], ["C", 0.1667, 0.8333, 0.4262], ["C", 0.0, 0.0, 0.4262], ["C", 0.1667, 0.3333, 0.4262], ["C", 0.3333, 0.6667, 0.4262], ["C", 0.3333, 0.1667, 0.4262], ["C", 0.5, 0.5, 0.4262], ["C", 0.6667, 0.8333, 0.4262], ["C", 0.5, 1.0, 0.4262], ["C", 0.6667, 0.3333, 0.4262], ["C", 0.8333, 0.6667, 0.4262], ["C", 0.8333, 0.1667, 0.4262], ["Si", 1.0, 0.5, 0.3842], ["Si", 0.1667, 0.8333, 0.3842], ["Si", 0.0, 0.0, 0.3842], ["Si", 0.1667, 0.3333, 0.3842], ["Si", 0.3333, 0.6667, 0.3842], ["Si", 0.3333, 0.1667, 0.3842], ["Si", 0.5, 0.5, 0.3842], ["Si", 0.6667, 0.8333, 0.3842], ["Si", 0.5, 1.0, 0.3842], ["Si", 0.6667, 0.3333, 0.3842], ["Si", 0.8333, 0.6667, 0.3842], ["Si", 0.8333, 0.1667, 0.3842], ["C", 0.1667, 0.6667, 0.3702], ["C", 0.3333, 0.0, 0.3702], ["C", 0.1667, 0.1667, 0.3702], ["C", 0.3333, 0.5, 0.3702], ["C", 0.5, 0.8333, 0.3702], ["C", 0.5, 0.3333, 0.3702], ["C", 0.6667, 0.6667, 0.3702], ["C", 0.8333, 0.0, 0.3702], ["C", 0.6667, 0.1667, 0.3702], ["C", 0.8333, 0.5, 0.3702], ["C", 0.0, 0.8333, 0.3702], ["C", 0.0, 0.3333, 0.3702], ["H", 0.1667, 0.6667, 0.3465], ["H", 0.3333, 0.0, 0.3465], ["H", 0.1667, 0.1667, 0.3465], ["H", 0.3333, 0.5, 0.3465], ["H", 0.5, 0.8333, 0.3465], ["H", 0.5, 0.3333, 0.3465], ["H", 0.6667, 0.6667, 0.3465], ["H", 0.8333, 0.0, 0.3465], ["H", 0.6667, 0.1667, 0.3465], ["H", 0.8333, 0.5, 0.3465], ["H", 0.0, 0.8333, 0.3465], ["H", 0.0, 0.3333, 0.3465], ["Si", 0.0017, 0.4992, 0.9991], ["Si", 0.1679, 0.8331, 0.0004], ["Si", 0.0052, 0.0011, 0.0013], ["Si", 0.1627, 0.3287, 0.0004], ["Si", 0.3329, 0.6632, 0.9994], ["Si", 0.3318, 0.1606, 0.998], ["Si", 0.5006, 0.4977, 0.0007], ["Si", 0.6649, 0.8329, 0.0013], ["Si", 0.5023, 0.0035, 0.9998], ["Si", 0.6677, 0.3336, 0.0003], ["Si", 0.8341, 0.6742, 0.9993], ["Si", 0.8311, 0.1688, 0.0002], ["C", 0.1681, 0.6664, 0.0134], ["C", 0.3345, 0.9993, 0.0139], ["C", 0.1695, 0.1668, 0.0139], ["C", 0.3325, 0.4964, 0.0134], ["C", 0.4986, 0.8332, 0.0133], ["C", 0.4983, 0.3305, 0.0129], ["C", 0.6639, 0.6655, 0.0145], ["C", 0.8345, 0.0003, 0.0131], ["C", 0.6668, 0.1682, 0.0149], ["C", 0.8347, 0.5036, 0.0122], ["C", 0.0023, 0.8342, 0.0147], ["C", 0.9988, 0.332, 0.0144], ["Si", 0.1672, 0.6667, 0.0554], ["Si", 0.3336, 0.0001, 0.0556], ["Si", 0.1675, 0.1667, 0.0557], ["Si", 0.333, 0.4992, 0.0556], ["Si", 0.499, 0.8331, 0.0555], ["Si", 0.499, 0.3323, 0.0554], ["Si", 0.666, 0.6661, 0.056], ["Si", 0.8336, 0.0002, 0.0556], ["Si", 0.6667, 0.1672, 0.056], ["Si", 0.8339, 0.5009, 0.055], ["Si", 0.0004, 0.8332, 0.056], ["Si", 0.9994, 0.3329, 0.0558], ["C", 0.1667, 0.5, 0.0696], ["C", 0.3333, 0.8333, 0.0696], ["C", 0.1667, 1.0, 0.0696], ["C", 0.3333, 0.3333, 0.0696], ["C", 0.5, 0.6667, 0.0696], ["C", 0.5, 0.1667, 0.0696], ["C", 0.6667, 0.5, 0.0696], ["C", 0.8333, 0.8333, 0.0696], ["C", 0.6667, 1.0, 0.0696], ["C", 0.8333, 0.3333, 0.0696], ["C", 0.0, 0.6667, 0.0696], ["C", 0.0, 0.1667, 0.0696], ["Si", 0.1667, 0.5, 0.1116], ["Si", 0.3333, 0.8333, 0.1116], ["Si", 0.1667, 1.0, 0.1116], ["Si", 0.3333, 0.3333, 0.1116], ["Si", 0.5, 0.6667, 0.1116], ["Si", 0.5, 0.1667, 0.1116], ["Si", 0.6667, 0.5, 0.1116], ["Si", 0.8333, 0.8333, 0.1116], ["Si", 0.6667, 1.0, 0.1116], ["Si", 0.8333, 0.3333, 0.1116], ["Si", 0.0, 0.6667, 0.1116], ["Si", 0.0, 0.1667, 0.1116], ["C", 0.1667, 0.6667, 0.1256], ["C", 0.3333, 0.0, 0.1256], ["C", 0.1667, 0.1667, 0.1256], ["C", 0.3333, 0.5, 0.1256], ["C", 0.5, 0.8333, 0.1256], ["C", 0.5, 0.3333, 0.1256], ["C", 0.6667, 0.6667, 0.1256], ["C", 0.8333, 0.0, 0.1256], ["C", 0.6667, 0.1667, 0.1256], ["C", 0.8333, 0.5, 0.1256], ["C", 0.0, 0.8333, 0.1256], ["C", 0.0, 0.3333, 0.1256], ["Si", 0.1667, 0.6667, 0.1675], ["Si", 0.3333, 0.0, 0.1675], ["Si", 0.1667, 0.1667, 0.1675], ["Si", 0.3333, 0.5, 0.1675], ["Si", 0.5, 0.8333, 0.1675], ["Si", 0.5, 0.3333, 0.1675], ["Si", 0.6667, 0.6667, 0.1675], ["Si", 0.8333, 0.0, 0.1675], ["Si", 0.6667, 0.1667, 0.1675], ["Si", 0.8333, 0.5, 0.1675], ["Si", 0.0, 0.8333, 0.1675], ["Si", 0.0, 0.3333, 0.1675], ["C", 1.0, 0.5, 0.1813], ["C", 0.1667, 0.8333, 0.1813], ["C", 0.0, 0.0, 0.1813], ["C", 0.1667, 0.3333, 0.1813], ["C", 0.3333, 0.6667, 0.1813], ["C", 0.3333, 0.1667, 0.1813], ["C", 0.5, 0.5, 0.1813], ["C", 0.6667, 0.8333, 0.1813], ["C", 0.5, 1.0, 0.1813], ["C", 0.6667, 0.3333, 0.1813], ["C", 0.8333, 0.6667, 0.1813], ["C", 0.8333, 0.1667, 0.1813], ["Si", 1.0, 0.5, 0.2233], ["Si", 0.1667, 0.8333, 0.2233], ["Si", 0.0, 0.0, 0.2233], ["Si", 0.1667, 0.3333, 0.2233], ["Si", 0.3333, 0.6667, 0.2233], ["Si", 0.3333, 0.1667, 0.2233], ["Si", 0.5, 0.5, 0.2233], ["Si", 0.6667, 0.8333, 0.2233], ["Si", 0.5, 1.0, 0.2233], ["Si", 0.6667, 0.3333, 0.2233], ["Si", 0.8333, 0.6667, 0.2233], ["Si", 0.8333, 0.1667, 0.2233], ["C", 0.1667, 0.6667, 0.2372], ["C", 0.3333, 0.0, 0.2372], ["C", 0.1667, 0.1667, 0.2372], ["C", 0.3333, 0.5, 0.2372], ["C", 0.5, 0.8333, 0.2372], ["C", 0.5, 0.3333, 0.2372], ["C", 0.6667, 0.6667, 0.2372], ["C", 0.8333, 0.0, 0.2372], ["C", 0.6667, 0.1667, 0.2372], ["C", 0.8333, 0.5, 0.2372], ["C", 0.0, 0.8333, 0.2372], ["C", 0.0, 0.3333, 0.2372], ["H", 0.1667, 0.6667, 0.261], ["H", 0.3333, 0.0, 0.261], ["H", 0.1667, 0.1667, 0.261], ["H", 0.3333, 0.5, 0.261], ["H", 0.5, 0.8333, 0.261], ["H", 0.5, 0.3333, 0.261], ["H", 0.6667, 0.6667, 0.261], ["H", 0.8333, 0.0, 0.261], ["H", 0.6667, 0.1667, 0.261], ["H", 0.8333, 0.5, 0.261], ["H", 0.0, 0.8333, 0.261], ["H", 0.0, 0.3333, 0.261], ["O", 0.9318, 0.2533, 0.8573], ["O", 0.7212, 0.5177, 0.9126], ["O", 0.9088, 0.7218, 0.7473], ["Al", 0.2587, 0.4592, 0.83], ["Ta", 0.7542, 0.3379, 0.7775], ["Ta", 0.8163, 0.0045, 0.6738], ["O", 0.8079, 0.4917, 0.8061], ["O", 0.34, 0.7466, 0.6897], ["Al", 0.8185, 0.6938, 0.8976], ["Al", 0.5938, 0.2573, 0.7141], ["Ta", 0.3867, 0.3618, 0.6696], ["O", 0.3819, 0.4065, 0.7597], ["O", 0.0175, 0.4954, 0.964], ["O", 0.8882, 0.0324, 0.9235], ["O", 0.4733, 0.0689, 0.7104], ["O", 0.1862, 0.503, 0.8601], ["O", 0.9795, 0.8319, 0.9172], ["O", 0.3517, 0.6693, 0.6416], ["O", 0.11, 0.1409, 0.857], ["Ta", 0.0475, 0.6728, 0.7324], ["Ta", 0.9155, 0.6466, 0.8345], ["O", 0.6805, 0.1788, 0.8045], ["N", 0.6256, 0.9226, 0.695], ["Al", 0.9351, 0.0987, 0.8449], ["Al", 0.1474, 0.49, 0.9416], ["Al", 0.495, 0.8352, 0.6608], ["O", 0.8301, 0.1401, 0.6429], ["O", 0.661, 0.8274, 0.964], ["O", 0.1928, 0.0669, 0.7749], ["O", 0.8167, 0.1707, 0.9642], ["N", 0.3401, 0.6388, 0.9609], ["O", 0.0901, 0.3392, 0.9138], ["Ta", 0.2926, 0.9217, 0.8569], ["Ta", 0.5052, 0.6639, 0.9402], ["Al", 0.8567, 0.8652, 0.9436], ["O", 0.7715, 0.3203, 0.6998], ["N", 0.8761, 0.8757, 0.6957], ["O", 0.3652, 0.4003, 0.8491], ["Ta", 0.9826, 0.7972, 0.6716], ["O", 0.15, 0.3219, 0.9639], ["Al", 0.7503, 0.9423, 0.897], ["O", 0.0176, 0.0064, 0.9643], ["O", 0.1411, 0.5888, 0.9092], ["O", 0.1393, 0.8362, 0.6438], ["O", 0.6116, 0.3156, 0.7517], ["O", 0.1758, 0.1344, 0.9143], ["N", 0.0907, 0.2779, 0.7435], ["O", 0.5414, 0.2029, 0.9149], ["O", 0.1006, 0.7976, 0.8566], ["O", 0.4148, 0.3751, 0.908], ["O", 0.6229, 0.9847, 0.9109], ["Ta", 0.7828, 0.7846, 0.7328], ["O", 0.0852, 0.5211, 0.7061], ["O", 0.8222, 0.2975, 0.9107], ["O", 0.7606, 0.9075, 0.7578], ["O", 0.3677, 0.1317, 0.8583], ["O", 0.1942, 0.3735, 0.646], ["O", 0.3072, 0.6093, 0.8062], ["O", 0.1705, 0.8439, 0.9642], ["Ta", 0.1785, 0.9681, 0.9327], ["O", 0.3246, 0.1448, 0.9616], ["O", 0.8295, 0.71, 0.9648], ["N", 0.7971, 0.1931, 0.7557], ["O", 0.3253, 0.195, 0.6449], ["Ta", 0.7207, 0.0334, 0.7869], ["Al", 0.2868, 0.6469, 0.8845], ["O", 0.6539, 0.8403, 0.643], ["O", 0.4032, 0.695, 0.7473], ["O", 0.9339, 0.4715, 0.7522], ["Ta", 0.2166, 0.5419, 0.6751], ["Ta", 0.2905, 0.2418, 0.8741], ["O", 0.5017, 0.3362, 0.6955], ["O", 0.4281, 0.6431, 0.9035], ["O", 0.0067, 0.7886, 0.8048], ["O", 0.8402, 0.6727, 0.642], ["Ta", 0.5602, 0.3725, 0.9303], ["O", 0.8849, 0.0731, 0.8072], ["O", 0.1617, 0.313, 0.8064], ["O", 0.5072, 0.5022, 0.643], ["O", 0.376, 0.8126, 0.8657], ["O", 0.8925, 0.6056, 0.6903], ["O", 0.3064, 0.9006, 0.8117], ["O", 0.5211, 0.9588, 0.7594], ["O", 0.9176, 0.1672, 0.6968], ["Ta", 0.2047, 0.2519, 0.7717], ["O", 0.5124, 0.5022, 0.9621], ["O", 0.6918, 0.3552, 0.6439], ["O", 0.5582, 0.8674, 0.806], ["O", 0.713, 0.7677, 0.9138], ["Al", 0.4194, 0.5447, 0.7342], ["O", 0.799, 0.9508, 0.8618], ["Ta", 0.9433, 0.3049, 0.7283], ["Ta", 0.6683, 0.1433, 0.9344], ["Al", 0.1689, 0.8984, 0.7861], ["O", 0.1184, 0.8251, 0.703], ["O", 0.9698, 0.9745, 0.6448], ["Al", 0.8335, 0.4423, 0.6694], ["O", 0.6051, 0.6271, 0.7254], ["O", 0.003, 0.4937, 0.6469], ["O", 0.7998, 0.6821, 0.859], ["O", 0.4863, 0.9755, 0.6432], ["O", 0.6581, 0.3269, 0.9638], ["O", 0.276, 0.943, 0.9027], ["O", 0.5202, 0.0207, 0.964], ["Al", 0.058, 0.1825, 0.9343], ["Ta", 0.4694, 0.8995, 0.7199], ["N", 0.3243, 0.4743, 0.6965], ["Ta", 0.9827, 0.3972, 0.8843], ["Ta", 0.3771, 0.7795, 0.7858], ["N", 0.2028, 0.7788, 0.7592], ["O", 0.9358, 0.5196, 0.8615]]}, "definitions": "The barrier for holes is the channel's valence edge less the insulator's, and that for electrons is the insulator's conduction edge less the channel's. By our own rule, the glass's valence edge passes over one filled level for every 20 anions, which in oxides usually puts it 0.2 to 0.7 eV under the highest, and with nitrogen can put it further. Its conduction edge passes over up to as many empty levels that are spread over fewer than ten atoms.", "run_times": ["r²SCAN and HSE06 on the channel's crystal (8 atoms): 8 s on 16 vCPUs (Intel Xeon).", "melt, quench and vibrations of the glass with PET-MAD, 6 runs (105 atoms): 2,579 to 3,092 s each on 4 vCPUs (AMD EPYC).", "r²SCAN relaxation of the glass in the DFT code, 6 runs (105 atoms): 155 to 717 s each on 16 vCPUs (AMD EPYC, Intel Xeon).", "levels of the glass in the DFT code, once with HSE06 and twice with dielectric-dependent PBE0, 6 runs (105 atoms): 257 to 639 s each on 16 vCPUs (AMD EPYC, Intel Xeon).", "melt and quench of the insulator on the channel with PET-MAD, 10 runs (279 atoms): 1,006 to 2,293 s each on 16 vCPUs (AMD EPYC).", "r²SCAN relaxation of the stack in the DFT code, 10 runs (375 atoms): 173 to 444 s each on 16 vCPUs (AMD EPYC, Intel Xeon)."]}